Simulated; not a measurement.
{"formula": "Ba3Mo2O9", "space_group": "R-3c", "property": "phonon spectrum", "method": {"name": "harmonic phonons by finite displacements in r²SCAN", "program": "The DFT code for the forces and phonopy 4.13 for the interpolation, with our own scripts for the force constants and sums", "known_error": "In our tests of r²SCAN on insulators without moments, the highest optical frequency at Γ, without any longitudinal shift, was typically 1.3% from the measured one (91 crystals) and the entropy at 298 K 1.2% (62), with nine in ten within about 6 and 4%, but one soft polar mode was 30% too low."}, "notes": ["The force constants are from frozen waves at 4 distinct wavevectors, on a superlattice that is at least 14 Å across.", "The LO–TO splitting is from Born charges and ε∞ found by perturbation theory with r²SCAN.", "The sums over the modes are given whether or not the crystal survives to each temperature, and leave out anharmonicity and thermal expansion.", "An instability between the calculated wavevectors could be missed, as could a weak one to a uniform strain.", "The Debye temperature is that of a Debye spectrum with the same mean frequency, and can lie far from the usual one, which rests on the sound waves.", "The dispersion's lines are in the reciprocal axes of the conventional cell, and run from Γ up to the wave that doubles the primitive cell. A point with * is interpolated, which is least sure for the lowest branches, and can make a real mode imaginary. At ζ = 0 the longitudinal modes have their shift for that direction.", "Wavevectors q are in the reciprocal axes of the conventional cell.", "The remaining notes are on the crystal's structure and ground state.", "In a wide-gap oxide of Ti, V, Nb, Ta, Mo or W, the gap in r²SCAN is typically 0 to 15% below the measured edge of absorption, by our tests."], "structure": {"cell": {"a": 10.131, "c": 13.934}, "sites": [["Ba", "18e", 0.327, 0, 0.25], ["Mo", "12c", 0, 0, 0.1441], ["O", "18e", 0.8537, 0, 0.25], ["O", "36f", 0.0004, 0.161, 0.4102]], "relaxed_in": "r²SCAN", "starting_structure": "a calculated one from the Alexandria database"}, "values": {"has_imaginary_modes": false, "highest_frequency_cm-1": 845, "optical_frequencies_at_gamma_cm-1": [53, 53, 56, 56, 64, 64, 71, 74, 74, 74, 75, 90, 93, 107, 107, 108, 112, 112, 117, 121, 121, 123, 123, 127, 143, 143, 144, 144, 158, 171, 171, 187, 217, 221, 228, 228, 249, 249, 250, 252, 270, 306, 306, 315, 315, 324, 324, 326, 336, 336, 352, 377, 377, 383, 387, 404, 404, 467, 467, 472, 472, 478, 478, 487, 487, 503, 527, 550, 562, 734, 734, 749, 749, 772, 772, 783, 783, 799, 803, 838, 844], "frequencies_at_zone_boundary_cm-1": {"q = (0, 1/2, 1)": [31, 47, 49, 56, 56, 60, 62, 64, 64, 70, 75, 80, 85, 89, 89, 93, 97, 111, 111, 113, 115, 121, 122, 127, 129, 132, 138, 140, 144, 148, 148, 149, 153, 157, 170, 192, 230, 232, 233, 241, 247, 253, 255, 271, 309, 312, 314, 315, 322, 327, 336, 336, 344, 360, 377, 377, 384, 393, 396, 404, 464, 467, 474, 476, 478, 479, 481, 487, 521, 547, 561, 573, 728, 743, 750, 756, 757, 772, 787, 807, 820, 828, 839, 845], "q = (1/2, 0, 1/2)": [44, 44, 50, 50, 54, 54, 65, 65, 72, 72, 78, 78, 90, 90, 94, 94, 97, 97, 100, 100, 115, 115, 124, 124, 125, 125, 133, 133, 141, 141, 159, 159, 166, 166, 194, 194, 237, 237, 239, 239, 240, 240, 261, 261, 309, 309, 319, 319, 332, 332, 334, 334, 341, 341, 388, 388, 390, 390, 407, 407, 467, 467, 468, 468, 481, 481, 484, 484, 536, 536, 556, 556, 737, 737, 750, 750, 768, 768, 795, 795, 827, 827, 840, 840], "q = (0, 0, 3/2)": [53, 53, 53, 53, 65, 65, 65, 65, 65, 65, 83, 83, 86, 86, 86, 86, 100, 100, 115, 115, 115, 115, 136, 136, 136, 136, 139, 139, 141, 141, 141, 141, 149, 149, 158, 158, 238, 238, 238, 238, 256, 256, 264, 264, 311, 311, 311, 311, 331, 331, 331, 331, 341, 341, 392, 392, 392, 392, 392, 392, 470, 470, 470, 470, 480, 480, 480, 480, 527, 527, 581, 581, 734, 734, 734, 734, 800, 800, 800, 800, 811, 811, 838, 838]}, "dispersion_cm-1": {"(ζ, 0, 0)": {"ζ = 0": [0, 0, 0, 53, 53, 56, 56, 64, 64, 71, 73, 74, 74, 75, 90, 93, 107, 107, 108, 112, 112, 117, 121, 123, 123, 127, 143, 143, 144, 144, 158, 171, 171, 187, 194, 217, 221, 228, 228, 249, 250, 251, 252, 270, 306, 306, 315, 315, 324, 324, 326, 336, 342, 352, 377, 383, 387, 404, 404, 426, 467, 467, 472, 473, 478, 478, 487, 487, 503, 527, 550, 562, 734, 734, 749, 772, 772, 778, 783, 799, 803, 838, 843, 844], "ζ = 3/4*": [30, 38, 45, 52, 56, 60, 67, 68, 70, 70, 80, 83, 84, 87, 90, 92, 100, 106, 111, 113, 117, 118, 125, 126, 128, 131, 132, 135, 137, 140, 147, 156, 159, 163, 176, 185, 231, 231, 240, 243, 248, 253, 256, 271, 308, 312, 313, 315, 322, 323, 328, 340, 343, 355, 376, 389, 389, 393, 397, 404, 467, 468, 469, 475, 478, 478, 481, 487, 518, 542, 564, 585, 733, 735, 739, 754, 765, 787, 788, 806, 818, 827, 839, 841], "ζ = 3/2": [31, 47, 49, 56, 56, 60, 62, 64, 64, 70, 75, 80, 85, 89, 89, 93, 97, 111, 111, 113, 115, 121, 122, 127, 129, 132, 138, 140, 144, 148, 148, 149, 153, 157, 170, 192, 230, 232, 233, 241, 247, 253, 255, 271, 309, 312, 314, 315, 322, 327, 336, 336, 344, 360, 377, 377, 384, 393, 396, 404, 464, 467, 474, 476, 478, 479, 481, 487, 521, 547, 561, 573, 728, 743, 750, 756, 757, 772, 787, 807, 820, 828, 839, 845]}, "(ζ, ζ, 0)": {"ζ = 0": [0, 0, 0, 53, 53, 56, 56, 64, 64, 71, 73, 74, 74, 75, 90, 93, 107, 107, 108, 112, 112, 117, 121, 123, 123, 127, 143, 143, 144, 144, 158, 171, 171, 187, 194, 217, 221, 228, 228, 249, 250, 251, 252, 270, 306, 306, 315, 315, 324, 324, 326, 336, 342, 352, 377, 383, 387, 404, 404, 426, 467, 467, 472, 473, 478, 478, 487, 487, 503, 527, 550, 562, 734, 734, 749, 772, 772, 778, 783, 799, 803, 838, 843, 844], "ζ = 1/3*": [23, 42, 48, 52, 55, 58, 61, 66, 67, 70, 80, 84, 88, 90, 90, 96, 97, 102, 107, 112, 115, 118, 119, 121, 126, 129, 130, 135, 143, 148, 152, 160, 161, 171, 176, 197, 230, 231, 238, 244, 244, 250, 252, 271, 307, 311, 313, 320, 323, 327, 333, 336, 344, 352, 375, 387, 388, 395, 399, 409, 464, 467, 471, 476, 477, 480, 482, 488, 518, 550, 558, 560, 731, 738, 751, 757, 758, 770, 792, 806, 817, 833, 839, 845], "ζ = 1/2": [31, 47, 49, 56, 56, 60, 62, 64, 64, 70, 75, 80, 85, 89, 89, 93, 97, 111, 111, 113, 115, 121, 122, 127, 129, 132, 138, 140, 144, 148, 148, 149, 153, 157, 170, 192, 230, 232, 233, 241, 247, 253, 255, 271, 309, 312, 314, 315, 322, 327, 336, 336, 344, 360, 377, 377, 384, 393, 396, 404, 464, 467, 474, 476, 478, 479, 481, 487, 521, 547, 561, 573, 728, 743, 750, 756, 757, 772, 787, 807, 820, 828, 839, 845]}, "(0, 0, ζ)": {"ζ = 0": [0, 0, 0, 53, 53, 56, 56, 64, 64, 71, 74, 74, 75, 79, 90, 107, 107, 108, 112, 112, 117, 121, 121, 122, 123, 123, 127, 143, 143, 144, 144, 158, 171, 171, 187, 217, 221, 228, 228, 249, 249, 250, 252, 270, 306, 306, 315, 315, 324, 324, 336, 336, 352, 367, 377, 377, 383, 387, 404, 404, 467, 467, 472, 472, 478, 478, 487, 487, 527, 550, 562, 618, 734, 734, 749, 749, 772, 772, 783, 783, 803, 831, 838, 844], "ζ = 3/4*": [22, 22, 45, 47, 47, 64, 67, 67, 70, 70, 77, 77, 78, 92, 92, 96, 99, 103, 105, 113, 113, 119, 119, 128, 128, 130, 140, 140, 141, 143, 147, 147, 158, 158, 186, 191, 233, 233, 234, 243, 243, 256, 261, 268, 310, 310, 311, 311, 322, 322, 332, 341, 341, 362, 378, 378, 389, 392, 402, 402, 467, 467, 472, 472, 478, 478, 485, 485, 517, 543, 565, 609, 734, 734, 746, 746, 768, 768, 805, 805, 806, 823, 841, 841], "ζ = 3/2": [53, 53, 53, 53, 65, 65, 65, 65, 65, 65, 83, 83, 86, 86, 86, 86, 100, 100, 115, 115, 115, 115, 136, 136, 136, 136, 139, 139, 141, 141, 141, 141, 149, 149, 158, 158, 238, 238, 238, 238, 256, 256, 264, 264, 311, 311, 311, 311, 331, 331, 331, 331, 341, 341, 392, 392, 392, 392, 392, 392, 470, 470, 470, 470, 480, 480, 480, 480, 527, 527, 581, 581, 734, 734, 734, 734, 800, 800, 800, 800, 811, 811, 838, 838]}}, "density_of_states": {"bin_width_cm-1": 50, "percent_of_modes": [4, 16, 16, 6, 7, 3, 11, 6, 2, 10, 2, 2, 0, 0, 4, 5, 6]}, "mean_frequency_cm-1": 319, "mean_frequency_by_element_cm-1": {"Ba": 91, "Mo": 261, "O": 408}, "debye_temperature_of_the_mean_frequency_K": 612, "widest_gap_cm-1": 110, "branch_groups": [{"branches": 44, "range_cm-1": [0, 272], "kinetic_energy_percent": {"Ba": 41, "O": 41, "Mo": 19}}, {"branches": 16, "range_cm-1": [306, 426], "kinetic_energy_percent": {"O": 89, "Mo": 11}}, {"branches": 8, "range_cm-1": [464, 490], "kinetic_energy_percent": {"O": 99}}, {"branches": 4, "range_cm-1": [503, 618], "kinetic_energy_percent": {"O": 89, "Mo": 11}}, {"branches": 12, "range_cm-1": [728, 845], "kinetic_energy_percent": {"O": 87, "Mo": 13}}], "zero_point_energy_meV_per_atom": 59.3, "vibrational_free_energy_meV_per_atom": {"50 K": 59, "100 K": 56, "200 K": 41, "298 K": 19, "600 K": -87, "1000 K": -283}, "vibrational_entropy_J_per_K_mol_atoms": {"50 K": 3.3, "100 K": 8.9, "200 K": 18.3, "298 K": 25.5, "600 K": 40.7, "1000 K": 52.9}, "isochoric_heat_capacity_J_per_K_mol_atoms": {"50 K": 5.6, "100 K": 10.6, "200 K": 16.6, "298 K": 19.8, "600 K": 23.2, "1000 K": 24.3}, "isochoric_specific_heat_at_298_K_J_per_g_K": 0.37, "mean_on_site_force_constant_N_per_m": {"Ba": 84, "Mo": 696, "O": 205}, "rms_displacement_along_one_axis_at_298_K_Å": {"Ba": 0.108, "Mo": 0.1, "O": 0.115}, "rms_displacement_along_one_axis_at_0_K_Å": {"Ba": 0.04, "Mo": 0.038, "O": 0.063}, "rms_displacement_by_axis_at_298_K_Å": {"Ba": {"c": 0.122, "perpendicular to c": 0.101}, "Mo": {"c": 0.094, "perpendicular to c": 0.103}, "O": {"c": 0.129, "perpendicular to c": 0.107}}}, "ground_state": {"method": "r²SCAN", "program": "dft", "energy_above_hull_meV_per_atom": 8, "magnetic_order": "none"}, "notes_on_the_results": {"notes": ["The optical frequencies at Γ are without the shift of the longitudinal modes, which takes none above the highest.", "The zone's boundary is listed only where a wave doubles the cell. The softest mode there has 38% of its kinetic energy on Ba, 38% on Mo and 24% on O, and moves the atoms mostly along c. O moves furthest."]}, "run_times": {"this_property": ["r²SCAN single point (28 atoms, 4×4×4 k-mesh): 23 s on 4 vCPUs (AMD EPYC).", "r²SCAN single point, 68 runs: from 16 s to 58 s (both of those: 28 atoms, 4×4×4 k-mesh) on 16 vCPUs, summing to 43 min.", "r²SCAN DFPT permittivity and Born charges with their ground state (28 atoms, 3×3×3 k-mesh, further k-points of its own for the field's response): 20 s on 16 vCPUs (AMD EPYC).", "phonopy, phonon spectrum and thermal properties from given force constants (28 atoms): 5 s on 4 vCPUs (AMD EPYC).", "phonopy, phonon density of states from given force constants (28 atoms): 3 s on 4 vCPUs (AMD EPYC).", "phonopy, phonon dispersion from given force constants (28 atoms): 2 s on 4 vCPUs (AMD EPYC).", "Together these used 12 vCPU-hours."]}}